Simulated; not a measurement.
{"formula": "SrP3", "space_group": "C2/m", "property": "spin–orbit splittings at the band edges", "method": {"name": "r²SCAN with spin–orbit coupling", "program": "dft", "known_error": "In our tests on 11 semiconductors with no atom heavier than tellurium, r²SCAN's split-off energies were typically 5% under the measured ones (in Carrier and Wei, arXiv:cond-mat/0403409), while its gaps are usually too narrow, and its spin splittings have had only one test against measurement (Sakano et al., arXiv:1205.3005)."}, "notes": ["The bands, and so the gap, were made self-consistent with spin–orbit coupling, with no atom moved.", "The crystal has an inversion, which with time reversal keeps every level twofold, so no band's spins are split."], "values": {"r²SCAN_gap_without_the_coupling_eV": 0.58, "r²SCAN_gap_with_the_coupling_eV": 0.58, "valence_top_at": "Γ", "conduction_bottom_at": "Γ", "valence_spin_splitting_meV": 0, "valence_spin_splitting_coefficient_α_eV_Å": 0, "conduction_spin_splitting_meV": 0, "conduction_spin_splitting_coefficient_α_eV_Å": 0}, "structure": {"cell": {"a": 11.533, "b": 7.442, "c": 8.612, "beta": 103.82}, "sites": [["Sr", "4i", 0.0423, 0, 0.2401], ["Sr", "4i", 0.2933, 0, 0.7234], ["P", "4i", 0.3275, 0, 0.3396], ["P", "4i", 0.4154, 0, 0.1338], ["P", "8j", 0.0976, 0.263, 0.5235], ["P", "8j", 0.1513, 0.2476, 0.987]], "relaxed_in": "r²SCAN", "starting_structure": "a calculated one from the Materials Project"}, "ground_state": {"method": "r²SCAN", "program": "dft", "energy_above_hull_meV_per_atom": 0, "magnetic_order": "none"}, "notes_on_the_results": {"notes": ["Without the coupling, neither edge is a threefold level that lies clear of the other bands, so no split-off energy is given.", "The remaining notes are on the crystal's structure and ground state.", "At its size, the gap in r²SCAN is typically 20 to 40% too narrow, by our tests, and can be under half the real one."]}, "run_times": {"this_property": ["r²SCAN+SOC single point with band energies (16 atoms, 48 k-points, with a search for the band edges over many further k-points): 13 s on 16 vCPUs (AMD EPYC)."]}}